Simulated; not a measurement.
{"formula": "Na3TcF8", "space_group": "Pm-3m", "property": "refractive index and optical absorption", "method": {"name": "r²SCAN by independent particles, moved to HSE06's gap, without excitons, local fields, phonons or spin–orbit coupling", "program": "dft", "known_error": "We have no test on magnets, and in our tests on 54 other crystals with direct gaps over 1.2 eV, it missed the refractive index measured below the gap by 3% on average."}, "notes": ["In a magnet one shift for all transitions is crude, and those within an ion's own shell, which colour many such crystals, are missing.", "The onsets share the error of HSE06's gap. In our one test on a magnet of a 4d or 5d metal HSE06's gap was about 2 eV wider than the measured one, and in 44 magnetic insulators of 3d metals it missed by 0.7 eV on average.", "The remaining notes are on the crystal's structure and ground state.", "r²SCAN can choose the wrong magnetic order, or give one to a crystal that really has none."], "caution": "The crystal's structure or ground state is in some doubt; see the notes after the results.", "structure": {"cell": {"a": 5.207}, "sites": [["Na", "3c", 0, 0.5, 0.5], ["Tc", "1a", 0, 0, 0], ["F", "8g", 0.2225, 0.2225, 0.2225]], "relaxed_in": "r²SCAN", "starting_structure": "a calculated one from the Alexandria database"}, "values": {"refractive_index_at_long_wavelengths": 1.61, "electronic_permittivity": 2.61, "refractive_index_at_589_nm": 1.64, "abbe_number": 34, "onset_of_direct_absorption_at_1_per_μm_eV": 4.25, "onset_above_band_gap_eV": 0.01, "onset_of_direct_absorption_at_10_per_μm_eV": 4.26, "direct_absorption_at_589_nm_per_μm": 0, "efficiency_of_an_ideal_solar_cell_0.5_μm_thick_by_direct_absorption_percent": 0.0}, "ground_state": {"method": "r²SCAN", "program": "dft", "energy_above_hull_meV_per_atom": 19, "magnetic_order": "antiferromagnetic"}, "notes_on_the_results": {"notes": ["Every transition is moved up by 1.65 eV, which makes the least direct gap 4.25 eV, as in HSE06. That is also its band gap, to within 0.02 eV.", "The transition across r²SCAN's least direct gap is weak: its Kane energy 2|p|²/m is 0.02 eV, as a mean over polarisations. That is summed over the 2 transitions within about 0.03 eV of the lowest. The first transition at that point whose mean Kane energy is 1 eV or more lies 2.94 eV higher. But absorption is strong just above that gap, so the transition across the least direct gap doesn't describe the edge.", "Up to 11 eV, the mean ε₂, smoothed by 0.1 eV, has peaks of 1.3 at 5.8 eV, 6.0 at 7.4 eV, 3.2 at 8.3 eV and 5.2 at 8.9 eV.", "The remaining notes are on the crystal's structure and ground state.", "Without a U, the gap in r²SCAN of a compound with moments on an open d shell can be several times too narrow."]}, "run_times": {"this_property": ["HSE06 single point with band energies (24 atoms, 3×3×3 k-mesh, bands at 3 k-points, spin-polarised): 52 s on 16 vCPUs (Intel Xeon).", "r²SCAN single point with independent-particle optics (24 atoms, 128 k-points, 173 bands, k·p interpolation between the k-points, spin-polarised): 99 s on 4 vCPUs (Intel Xeon).", "r²SCAN single point with independent-particle optics (24 atoms, 128 k-points, 1 k-point for the optics, 46 empty bands, spin-polarised): 24 s on 4 vCPUs (Intel Xeon).", "Together these used 22 vCPU-minutes."]}}